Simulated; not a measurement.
{"formula": "Ba2SrWO6", "space_group": "R-3", "property": "core-level binding energy in X-ray photoemission", "of": {"line": "W 4f7/2"}, "method": {"name": "HSE06 without the valence electrons' spin–orbit coupling, with a core electron taken out of one atom in a supercell of 40 atoms, and the valence electrons relaxed (ΔSCF)", "program": "dft", "known_error": "In our tests without moments, this calculation in HSE06 put 15 measured lines of elements past Ti too low by 0.4 to 2.8 eV, so only differences between one element's crystals should be set against measurements."}, "notes": ["The hole leaves the supercell charged. The DFT code adds 0.58 eV for its periodic images, with the electrons' permittivity of 4.1 that it gives in r²SCAN.", "Counted from the valence band's top, an energy tells as much of that top as of the atom's charge, and a spectrum that is counted from the Fermi level would lie higher.", "The energies are the calculation's own, with no measured line to set their scale. In the supercell, the DFT code's search for a lower state of the electrons was off. Satellites, vibrations and surfaces are left out.", "The remaining notes are on the crystal's structure and ground state.", "In a wide-gap oxide of Ti, V, Nb, Ta, Mo or W, the gap in r²SCAN is typically 0 to 15% below the measured edge of absorption, by our tests."], "structure": {"cell": {"a": 6.125, "c": 14.634}, "sites": [["Ba", "6c", 0, 0, 0.2525], ["Sr", "3a", 0, 0, 0], ["W", "3b", 0, 0, 0.5], ["O", "18f", 0.0444, 0.4612, 0.2426]], "relaxed_in": "r²SCAN", "starting_structure": "a calculated one from the Materials Project"}, "values": {"binding_energy_from_the_valence_band_top_eV": 32.37, "counted_from": "the valence band's top"}, "ground_state": {"method": "r²SCAN", "program": "dft", "energy_above_hull_meV_per_atom": 0, "magnetic_order": "none"}, "notes_on_the_results": {"notes": ["The same calculation in plain r²SCAN gives 33.35 eV. Part of that difference is the core's own, and alike in all of the element's crystals."]}, "run_times": {"this_property": ["HSE06 single point (10 atoms, 32 k-points): 9 s on 16 vCPUs (AMD EPYC).", "r²SCAN DFPT permittivity and Born charges with their ground state (10 atoms, 4×4×4 k-mesh, further k-points of its own for the field's response): 8 s on 16 vCPUs (AMD EPYC).", "pydefect, image-charge correction: 1 s on 4 vCPUs (AMD EPYC).", "HSE06 ΔSCF core-level binding energy from a ground state and a spin-polarised core-hole run (40 atoms, 2×2×2 k-mesh): 6.0 min on 16 vCPUs (AMD EPYC).", "r²SCAN single point (10 atoms, 32 k-points): 5 s on 4 vCPUs (AMD EPYC).", "r²SCAN ΔSCF core-level binding energy from a ground state and a spin-polarised core-hole run (40 atoms, 2×2×2 k-mesh): 29 s on 16 vCPUs (AMD EPYC).", "Together these used 1.8 vCPU-hours."]}}